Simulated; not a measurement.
{"formula": "Ca6Bi3P", "space_group": "C2/m", "property": "Bader charges", "method": {"name": "r²SCAN+rVV10, with Bader's analysis of the density", "program": "our DFT code", "known_error": "In our tests on over 100 crystals, our DFT code's and VASP's mean charges of an element differed by 0.01 e in the median, and by about 0.3 e at most, in perchlorates, where our DFT code's match a calculation with all the electrons."}, "notes": ["Sites are numbered by element in the order of the structure's list, and are given only where an element's atoms differ by 0.05 e or more.", "A Bader charge is not an oxidation state: in a salt it's usually smaller, and in an alloy it also counts how the atoms share the space.", "Our own script averages the atoms' charges, and gives any maximum of the density on a bond between two like atoms of a non-metal or metalloid to those atoms.", "The values leave out spin–orbit coupling.", "The remaining notes are on the crystal's structure and ground state.", "Without spin–orbit coupling, the gap in r²SCAN+rVV10 of a compound of Pb, Bi or Po can be far wider than the real one, as it is in PbTe and Bi₂Te₃.", "With spin–orbit coupling a gap in r²SCAN+rVV10 is usually too narrow, so it needn't be nearer the real one than the gap without."], "values": {"mean_charges_e": {"Ca": 1.4, "Bi": -2.07, "P": -2.2}, "charges_of_unlike_sites_e": {"Bi1": -2.11, "Bi2": -2.05}, "mean_basin_volumes_Å3": {"Ca": 17.1, "Bi": 66.5, "P": 44.7}}, "structure": {"cell": {"a": 13.547, "b": 7.699, "c": 7.938, "beta": 123.04}, "sites": [["Ca", "4i", 0.2648, 0, 0.1439], ["Ca", "8j", 0.0772, 0.2543, 0.3416], ["Bi", "2a", 0, 0, 0], ["Bi", "4i", 0.2449, 0, 0.7258], ["P", "2d", 0, 0.5, 0.5]], "relaxed_in": "r²SCAN+rVV10", "starting_structure": "a calculated one from the Alexandria database"}, "ground_state": {"method": "r²SCAN+rVV10", "program": "our DFT code", "energy_above_hull_meV_per_atom": 111, "magnetic_order": "none"}, "run_times": {"this_property": ["Our DFT code, r²SCAN+rVV10 single point with Bader charges (10 atoms, 120 k-points): 12 s on 16 vCPUs (AMD EPYC)."]}}